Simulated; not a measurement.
{"formula": "Hf2Ru5GaSi2", "space_group": "P4/mbm", "property": "orbital make-up of the electronic states", "method": {"name": "r²SCAN, with Löwdin's projections of the states", "program": "our DFT code", "known_error": "In our tests on 61 crystals, our DFT code and VASP agreed within 0.05 eV on a centre and 1 point on a share nine times in ten, but another choice of orbitals often changes a share by 10 to 60% of itself, and typically moves a centre by 0.1 eV, or by 0.3 for an early metal's d and 0.7 for a metal's p."}, "notes": ["Our DFT code projects the states on free atoms' orbitals, made orthogonal by Löwdin's method, and our own script averages over energy, so counts and shares are approximate.", "A shell's centre is the mean energy of the middle 80% of its filled states, over all its element's atoms, and its marks are the means around their 10% and 90% points. Its count includes its share of the bonds, so a formally empty shell has one too.", "Energies are from the Fermi level, and states are counted down to −12 eV, or −17 for Hf 5d, Ga 4s, Ga 4p and Si 3p. A shell may have gaps between its marks, so its centre is a mean and needn't be a level. Weight in a distant band can pull a mark far out, and the centre too.", "Densities of states are of both spins, and are converged to about 5%, except beside narrow peaks and in dips. Those at the Fermi level are averaged over about 0.1 eV, so beside a steep edge they take in its tail.", "The rest of the states lies in shells that aren't named, such as most elements' outer s, or in no orbital, as between the atoms. Most metals' empty p shells aren't projected on, so their neighbours' counts and shares take in part of that weight.", "These states are calculated without spin–orbit coupling, which would split Hf 5d."], "values": {"filled_shells": {"Hf 5d": {"electrons_per_atom": 2.8, "centre_eV": -2.75, "lower_mark_eV": -6.2, "upper_mark_eV": -0.7}, "Ru 4d": {"electrons_per_atom": 7.5, "centre_eV": -2.66, "lower_mark_eV": -5.3, "upper_mark_eV": -0.8}, "Ga 4s": {"electrons_per_atom": 1.1, "centre_eV": -7.14, "lower_mark_eV": -8.3, "upper_mark_eV": -4.5}, "Ga 4p": {"electrons_per_atom": 2.2, "centre_eV": -3.25, "lower_mark_eV": -6.3, "upper_mark_eV": -1.1}, "Si 3p": {"electrons_per_atom": 2.6, "centre_eV": -4.68, "lower_mark_eV": -6.5, "upper_mark_eV": -2.0}}, "states_at_the_fermi_level_per_eV_per_atom": 0.3, "mean_states_per_eV_per_atom_in_ranges_from_the_fermi_level": {"−1.5 to 0 eV": 0.82, "−0.3 to 0 eV": 0.37, "0 to 0.3 eV": 0.26, "0 to 1.5 eV": 0.42}, "shares_at_the_fermi_level_percent": {"Ru 4d": 62, "Hf 5d": 17, "Si 3p": 6, "Ga 4p": 3, "the rest": 12}, "states_at_the_fermi_level_per_eV_per_atom_of_its_element": {"Hf 5d": 0.25, "Ru 4d": 0.37, "Ga 4s": 0.01, "Ga 4p": 0.092, "Si 3p": 0.089}}, "structure": {"cell": {"a": 9.656, "c": 3.177}, "sites": [["Hf", "4g", 0.1735, 0.6735, 0], ["Ru", "2c", 0, 0.5, 0.5], ["Ru", "8j", 0.0675, 0.2064, 0.5], ["Ga", "2a", 0, 0, 0], ["Si", "4g", 0.3718, 0.8718, 0]], "relaxed_in": "r²SCAN", "starting_structure": "a calculated one from the Alexandria database"}, "ground_state": {"method": "r²SCAN", "program": "our DFT code", "energy_above_hull_meV_per_atom": 0, "magnetic_order": "none"}, "notes_on_the_results": {"notes": ["Within 1.5 eV of the Fermi level the density of states, per eV and atom and averaged over about 0.1 eV, is highest (1.36) at the lower end of that range. Within 1.5 eV of the Fermi level it is lowest (0.17) at +0.70 eV."]}, "run_times": {"this_property": ["Our DFT code, r²SCAN single point with density of states (20 atoms, 176 k-points, 1,029-point k-mesh for the density of states): 38 s on 16 vCPUs (AMD EPYC)."]}}